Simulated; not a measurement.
{"formula": "BaSbTe2F", "space_group": "P4/nmm", "property": "refractive index and optical absorption", "method": {"name": "r²SCAN+rVV10 by independent particles, moved to HSE06's gap, without excitons, local fields, phonons or spin–orbit coupling", "program": "dft", "known_error": "In our test on PbTe, whose gap spin–orbit coupling nearly closes, this method falsely made it a solar cell of 28% efficiency."}, "notes": ["If p, d or f levels of Sb and Te form a band edge, spin–orbit coupling mixes them, which can shrink the spread between polarisations.", "Coordinates of k are in the reciprocal axes of the conventional cell.", "The remaining notes are on the crystal's structure and ground state.", "The ground state's two gaps alone don't show whether spin–orbit coupling has inverted the bands.", "Without spin–orbit coupling, a narrow gap in r²SCAN+rVV10 of a compound of Sb, Te, Hg or Tl can be too wide as well as too narrow.", "With spin–orbit coupling a gap in r²SCAN+rVV10 is usually too narrow, unless the bands are inverted, so it needn't be nearer the real one than the gap without."], "caution": "Some of these results are doubtful; see the notes after them.", "values": {"refractive_index_at_long_wavelengths": 7.1, "electronic_permittivity": 57.7, "refractive_index_at_589_nm": 1.77, "refractive_index_at_589_nm_by_polarisation": {"across c": 0.98, "along c": 3.34}, "birefringence_at_long_wavelengths": 5.718, "birefringence_at_589_nm": 2.363, "abbe_number": null, "onset_of_direct_absorption_at_1_per_μm_eV": 0.28, "onset_above_band_gap_eV": 0.0, "onset_of_direct_absorption_at_10_per_μm_eV": 0.54, "direct_absorption_at_589_nm_per_μm": 49, "efficiency_of_an_ideal_solar_cell_0.5_μm_thick_by_direct_absorption_percent": 4.0}, "structure": {"origin_choice": 2, "cell": {"a": 4.387, "c": 15.736}, "sites": [["Ba", "2c", 0.25, 0.25, 0.0946], ["Sb", "2c", 0.25, 0.25, 0.6269], ["Te", "2c", 0.25, 0.25, 0.3991], ["Te", "2c", 0.25, 0.25, 0.8018], ["F", "2a", 0.75, 0.25, 0]], "relaxed_in": "r²SCAN+rVV10", "starting_structure": "a guess, made by putting other elements into a structure that a learned potential had relaxed, and scaling its cell"}, "ground_state": {"method": "r²SCAN+rVV10", "program": "dft", "energy_above_hull_meV_per_atom": 39, "magnetic_order": "none"}, "notes_on_the_results": {"notes": ["Spin–orbit coupling takes much of HSE06's gap, so this spectrum, which lacks it, may be far from the real one.", "Every transition is moved up by 0.07 eV, which makes the least direct gap 0.28 eV, as in HSE06. That is also its band gap.", "The transition across r²SCAN+rVV10's least direct gap, at a point near k = (0.47, 0, 0.12), is allowed: its Kane energy 2|p|²/m is 3.49 eV, as a mean over polarisations (5.2 across c and 0.00 along c). Another strong transition lies only 0.10 eV higher, and isn't counted.", "Some polarisation reaches 1 per μm at 0.28 eV, and at 0.57 eV all of them do, a spread of 0.30 eV. By axis, it is first reached at 0.28 eV across c and 0.57 eV along c.", "Up to 7 eV, the mean ε₂, smoothed, has peaks of 93 at 0.8 eV, 14 at 3.5 eV and 6.5 at 6.3 eV.", "Light of 589 nm lies above the direct gap, so the index there is the real part of a complex one, which we haven't tested and which can change fast with the wavelength. The mean index doesn't rise from 656 nm to 486, where it is 1.86 and 1.85, so it has no Abbe number.", "The mean indices, the absorption, its onsets and the efficiency are from n and k averaged over the three principal polarisations, whose permittivities are the eigenvalues of the complex tensor. The electronic permittivity is the mean of those eigenvalues in the static limit, and so needn't be the mean index squared. At 589 nm the three polarisations have indices of 0.98, 0.98 and 3.34, and coefficients 4πk/λ of 72, 72 and 4.3 per μm. Where the polarisations differ much, a real film or powder can be far from their mean, depending on its grains' size and orientation. For the first and second polarisations, ε₁ is negative, and a flat face would reflect 74% of the light, so the coefficient says how fast light dies away inside the crystal, and not how much of a beam is absorbed. Strong transitions at lower photon energies push at least one polarisation's ε₁ near or below zero there. Local fields and those transitions' lifetimes would move and weaken that resonance, so the values at this wavelength are only rough.", "Sunlight (AM1.5G) offers 69.0 mA/cm² above the band gap of 0.27 eV, of which a film 500 nm thick on a mirror, with no reflection at its front, absorbs 69.0. With only the radiative loss of a perfect absorber with that gap, a film's efficiency would be 4.0%.", "Spin–orbit coupling, which is left out, narrows the least direct gap by 0.16 eV, and may move the onsets by as much. A solar cell's efficiency could be far from this one.", "Spin–orbit coupling may invert these bands, which would make this spectrum's edge false.", "The onsets share the error of HSE06's gap. In our tests on 27 semiconductors to which it gave under 1 eV, HSE06 missed the measured gap by 0.2 eV on average."]}, "run_times": {"this_property": ["HSE06 single point with band energies, 6 runs (10 atoms, 50 k-points): from 27 s (bands at 1 k-point) to 41 s (bands at 10 k-points) on 16 vCPUs (AMD EPYC), summing to 3.7 min.", "r²SCAN+rVV10 single point with independent-particle optics, 2 runs (10 atoms, 128 k-points): 23 s (1 k-point for the optics, 24 empty bands) and 24 min (64 empty bands) on 4 vCPUs (AMD EPYC).", "Together these used 2.6 vCPU-hours."]}}